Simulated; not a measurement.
{"formula": "TcH3C2O2Cl2", "space_group": "P-1", "property": "phonon spectrum", "method": {"name": "harmonic phonons by finite displacements in r²SCAN+rVV10", "program": "The DFT code for the forces and phonopy 4.13 for the interpolation, with our own scripts for the force constants and sums", "known_error": "In our tests of r²SCAN on magnetic insulators, mostly with a U, the highest optical frequency at Γ, without any longitudinal shift, was typically 1% from the measured one and at worst 35% (17 crystals), and the entropy, which lacks the spins' part, up to 22% too low (4)."}, "notes": ["The force constants are from frozen waves at 8 distinct wavevectors, on a superlattice that is at least 12 Å across.", "The LO–TO splitting is from Born charges and ε∞ found by perturbation theory with PBEsol+U, on the crystal as relaxed in PBEsol+U, with a U of 3.5 eV on Tc, so the longitudinal modes and the highest frequency are less sure than the rest.", "The optical frequencies at Γ are without the shift of the longitudinal modes.", "The sums over the modes are given whether or not the crystal survives to each temperature, and leave out anharmonicity, thermal expansion and the spins' part.", "An instability between the calculated wavevectors could be missed, as could a weak one to a uniform strain.", "The Debye temperature is that of a Debye spectrum with the same mean frequency, and can lie far from the usual one, which rests on the sound waves.", "Wavevectors q are in the reciprocal axes of the conventional cell.", "The remaining notes are on the crystal's structure and ground state.", "Without a U, the gap in r²SCAN+rVV10 of a compound with moments on an open d shell can be several times too narrow.", "r²SCAN+rVV10 can choose the wrong magnetic order, or give one to a crystal that really has none."], "caution": "Some of these results are doubtful; see the notes after them.", "structure": {"cell": {"a": 6.096, "b": 6.379, "c": 8.077, "alpha": 111.21, "beta": 97, "gamma": 108.58}, "sites": [["Tc", "2i", 0.1638, 0.0239, 0.4586], ["H", "2i", 0.2379, 0.7792, -0.031], ["H", "2i", 0.5219, 0.7583, 0.9555], ["H", "2i", 0.3416, 0.6225, 0.0777], ["C", "2i", 0.2158, 0.432, 0.7895], ["C", "2i", 0.3398, 0.6641, 0.9578], ["O", "2i", 0.0068, 0.6922, 0.2401], ["O", "2i", 0.3324, 0.3535, 0.6783], ["Cl", "2i", 0.135, 0.2025, 0.2613], ["Cl", "2i", 0.355, 0.8554, 0.6101]], "relaxed_in": "r²SCAN+rVV10", "starting_structure": "a measured one from the Crystallography Open Database"}, "values": {"has_imaginary_modes": false, "highest_frequency_cm-1": 3159, "optical_frequencies_at_gamma_cm-1": [74, 79, 81, 107, 123, 128, 131, 140, 147, 153, 164, 191, 194, 212, 226, 234, 239, 259, 270, 277, 288, 292, 321, 342, 344, 365, 369, 385, 409, 592, 606, 607, 615, 681, 690, 963, 971, 1030, 1040, 1048, 1052, 1359, 1368, 1395, 1414, 1445, 1451, 1454, 1462, 1487, 1507, 3040, 3041, 3112, 3113, 3157, 3158], "highest_longitudinal_frequency_at_gamma_cm-1": 3159, "frequencies_at_zone_boundary_cm-1": {"q = (0, 0, 1/2)": [26, 37, 52, 55, 74, 87, 107, 118, 128, 132, 133, 144, 156, 164, 189, 196, 220, 226, 234, 240, 258, 267, 277, 288, 307, 319, 335, 341, 361, 377, 383, 425, 592, 607, 607, 613, 689, 694, 965, 969, 1031, 1039, 1050, 1051, 1360, 1368, 1389, 1419, 1452, 1456, 1467, 1469, 1494, 1495, 3040, 3041, 3112, 3113, 3157, 3159], "q = (1/2, 1/2, 1/2)": [28, 53, 55, 74, 77, 83, 87, 134, 134, 139, 140, 149, 151, 167, 172, 205, 220, 224, 225, 237, 263, 265, 273, 292, 299, 316, 342, 351, 368, 381, 389, 409, 593, 606, 606, 615, 682, 691, 964, 970, 1031, 1039, 1046, 1053, 1361, 1368, 1404, 1408, 1442, 1447, 1464, 1464, 1497, 1497, 3040, 3040, 3112, 3113, 3158, 3158], "q = (1/2, 0, 1/2)": [31, 55, 59, 62, 64, 80, 83, 126, 135, 135, 138, 146, 154, 169, 179, 206, 210, 226, 234, 239, 260, 267, 273, 300, 305, 313, 339, 347, 368, 375, 382, 411, 591, 605, 609, 615, 682, 691, 964, 970, 1030, 1040, 1048, 1052, 1361, 1366, 1401, 1415, 1445, 1452, 1460, 1467, 1490, 1506, 3040, 3042, 3112, 3113, 3157, 3159], "q = (0, 1/2, 1/2)": [35, 41, 52, 63, 75, 86, 113, 117, 121, 123, 142, 151, 156, 163, 195, 198, 217, 222, 227, 239, 259, 268, 275, 289, 294, 318, 344, 344, 368, 386, 389, 412, 593, 606, 607, 613, 683, 690, 963, 971, 1032, 1038, 1046, 1054, 1357, 1377, 1395, 1414, 1445, 1447, 1452, 1476, 1477, 1512, 3041, 3041, 3112, 3113, 3158, 3158], "q = (1/2, 1/2, 0)": [38, 55, 60, 69, 70, 79, 85, 120, 136, 139, 144, 147, 156, 169, 176, 208, 217, 223, 229, 238, 261, 264, 271, 299, 306, 311, 341, 343, 367, 376, 394, 411, 592, 607, 608, 613, 684, 689, 964, 970, 1032, 1038, 1046, 1054, 1359, 1369, 1399, 1416, 1446, 1447, 1459, 1470, 1480, 1506, 3040, 3040, 3112, 3113, 3158, 3158], "q = (0, 1/2, 0)": [45, 52, 55, 60, 70, 74, 113, 123, 124, 134, 139, 146, 147, 164, 195, 200, 220, 223, 227, 240, 260, 266, 273, 289, 305, 315, 337, 344, 366, 377, 391, 420, 591, 605, 608, 615, 685, 696, 965, 969, 1031, 1039, 1046, 1054, 1357, 1372, 1388, 1416, 1445, 1461, 1462, 1472, 1486, 1500, 3040, 3041, 3112, 3113, 3158, 3158], "q = (1/2, 0, 0)": [45, 47, 63, 73, 73, 78, 85, 126, 128, 135, 139, 149, 159, 169, 172, 195, 220, 224, 235, 239, 261, 269, 274, 294, 302, 316, 340, 350, 366, 369, 385, 411, 594, 606, 607, 613, 684, 689, 964, 970, 1031, 1039, 1048, 1051, 1361, 1366, 1406, 1408, 1445, 1453, 1453, 1479, 1485, 1507, 3040, 3041, 3112, 3113, 3157, 3159]}, "dispersion_cm-1": {"(ζ, 0, 0)": {"ζ = 0": [0, 0, 0, 74, 79, 81, 107, 123, 130, 140, 145, 151, 153, 166, 194, 194, 212, 226, 234, 240, 259, 270, 277, 289, 292, 327, 342, 354, 365, 374, 385, 414, 592, 606, 607, 615, 682, 690, 963, 971, 1030, 1041, 1049, 1052, 1360, 1368, 1399, 1414, 1445, 1453, 1454, 1468, 1487, 1513, 3040, 3041, 3112, 3113, 3157, 3158], "ζ = 1/4*": [27, 32, 39, 74, 75, 84, 96, 121, 132, 134, 145, 151, 158, 165, 180, 197, 217, 224, 234, 239, 260, 270, 276, 293, 295, 322, 341, 352, 365, 374, 384, 412, 593, 606, 607, 614, 683, 690, 964, 970, 1031, 1040, 1048, 1052, 1361, 1367, 1401, 1412, 1445, 1453, 1454, 1472, 1487, 1510, 3040, 3041, 3112, 3113, 3157, 3159], "ζ = 1/2": [45, 47, 63, 73, 73, 78, 85, 126, 128, 135, 139, 149, 159, 169, 172, 195, 220, 224, 235, 239, 261, 269, 274, 294, 302, 316, 340, 350, 366, 369, 385, 411, 594, 606, 607, 613, 684, 689, 964, 970, 1031, 1039, 1048, 1051, 1361, 1366, 1406, 1408, 1445, 1453, 1453, 1479, 1485, 1507, 3040, 3041, 3112, 3113, 3157, 3159]}, "(0, ζ, 0)": {"ζ = 0": [0, 0, 0, 74, 79, 81, 107, 123, 128, 131, 140, 149, 153, 164, 191, 194, 212, 226, 234, 239, 259, 270, 277, 289, 292, 321, 342, 344, 365, 374, 385, 421, 592, 606, 607, 617, 690, 694, 963, 971, 1030, 1040, 1051, 1052, 1360, 1368, 1397, 1414, 1445, 1454, 1454, 1487, 1488, 1508, 3041, 3041, 3112, 3113, 3157, 3158], "ζ = 1/4*": [26, 29, 44, 68, 72, 87, 108, 122, 128, 134, 136, 148, 150, 164, 193, 195, 219, 224, 231, 239, 259, 269, 275, 288, 298, 319, 339, 343, 364, 377, 388, 420, 593, 606, 607, 615, 688, 695, 964, 970, 1031, 1038, 1048, 1054, 1358, 1370, 1392, 1416, 1448, 1452, 1461, 1480, 1484, 1507, 3040, 3041, 3112, 3113, 3157, 3158], "ζ = 1/2": [45, 52, 55, 60, 70, 74, 113, 123, 124, 134, 139, 146, 147, 164, 195, 200, 220, 223, 227, 240, 260, 266, 273, 289, 305, 315, 337, 344, 366, 377, 391, 420, 591, 605, 608, 615, 685, 696, 965, 969, 1031, 1039, 1046, 1054, 1357, 1372, 1388, 1416, 1445, 1461, 1462, 1472, 1486, 1500, 3040, 3041, 3112, 3113, 3158, 3158]}, "(0, 0, ζ)": {"ζ = 0": [0, 0, 0, 74, 79, 81, 107, 123, 128, 131, 140, 152, 153, 164, 192, 194, 212, 226, 234, 239, 259, 270, 277, 289, 292, 321, 342, 344, 365, 376, 385, 421, 592, 606, 607, 615, 688, 690, 963, 971, 1030, 1040, 1049, 1052, 1360, 1368, 1399, 1414, 1445, 1454, 1457, 1468, 1487, 1509, 3040, 3041, 3112, 3113, 3157, 3158], "ζ = 1/4*": [17, 23, 34, 67, 77, 85, 107, 120, 128, 132, 136, 147, 156, 164, 190, 196, 216, 226, 234, 239, 258, 269, 277, 288, 297, 321, 340, 341, 363, 376, 384, 423, 592, 606, 607, 614, 688, 692, 964, 970, 1030, 1040, 1049, 1052, 1360, 1368, 1393, 1417, 1450, 1455, 1459, 1469, 1489, 1504, 3040, 3041, 3112, 3113, 3157, 3159], "ζ = 1/2": [26, 37, 52, 55, 74, 87, 107, 118, 128, 132, 133, 144, 156, 164, 189, 196, 220, 226, 234, 240, 258, 267, 277, 288, 307, 319, 335, 341, 361, 377, 383, 425, 592, 607, 607, 613, 689, 694, 965, 969, 1031, 1039, 1050, 1051, 1360, 1368, 1389, 1419, 1452, 1456, 1467, 1469, 1494, 1495, 3040, 3041, 3112, 3113, 3157, 3159]}}, "density_of_states": {"bin_width_cm-1": 200, "percent_of_modes": [26, 26, 3, 8, 3, 7, 4, 12, 0, 0, 0, 0, 0, 0, 0, 10]}, "mean_frequency_cm-1": 826, "mean_frequency_by_element_cm-1": {"Tc": 228, "H": 1620, "C": 855, "O": 548, "Cl": 183}, "debye_temperature_of_the_mean_frequency_K": 1585, "widest_gap_cm-1": 1522, "branch_groups": [{"branches": 20, "range_cm-1": [0, 241], "kinetic_energy_percent": {"Cl": 43, "O": 15, "C": 14, "H": 14, "Tc": 13}}, {"branches": 3, "range_cm-1": [258, 277], "kinetic_energy_percent": {"O": 46, "Tc": 28, "Cl": 12}}, {"branches": 3, "range_cm-1": [288, 327], "kinetic_energy_percent": {"Cl": 35, "O": 22, "Tc": 20, "C": 15}}, {"branches": 6, "range_cm-1": [335, 425], "kinetic_energy_percent": {"Cl": 32, "Tc": 31, "C": 17, "O": 16}}, {"branches": 1, "range_cm-1": [590, 594], "kinetic_energy_percent": {"O": 73, "H": 15}}, {"branches": 3, "range_cm-1": [605, 617], "kinetic_energy_percent": {"O": 41, "C": 34, "H": 24}}, {"branches": 2, "range_cm-1": [681, 697], "kinetic_energy_percent": {"O": 71, "C": 23}}, {"branches": 2, "range_cm-1": [963, 971], "kinetic_energy_percent": {"O": 59, "C": 31}}, {"branches": 4, "range_cm-1": [1030, 1054], "kinetic_energy_percent": {"H": 58, "C": 34}}, {"branches": 2, "range_cm-1": [1357, 1377], "kinetic_energy_percent": {"H": 79, "C": 18}}, {"branches": 2, "range_cm-1": [1388, 1419], "kinetic_energy_percent": {"H": 58, "C": 29, "O": 13}}, {"branches": 6, "range_cm-1": [1442, 1517], "kinetic_energy_percent": {"H": 47, "C": 41, "O": 13}}, {"branches": 2, "range_cm-1": [3039, 3042], "kinetic_energy_percent": {"H": 97}}, {"branches": 2, "range_cm-1": [3112, 3113], "kinetic_energy_percent": {"H": 91}}, {"branches": 2, "range_cm-1": [3157, 3159], "kinetic_energy_percent": {"H": 90}}], "zero_point_energy_meV_per_atom": 153.6, "vibrational_free_energy_meV_per_atom": {"50 K": 153, "100 K": 151, "200 K": 142, "298 K": 127, "600 K": 55, "1000 K": -85}, "vibrational_entropy_J_per_K_mol_atoms": {"50 K": 2.1, "100 K": 5.6, "200 K": 12.0, "298 K": 17.1, "600 K": 28.3, "1000 K": 38.5}, "isochoric_heat_capacity_J_per_K_mol_atoms": {"50 K": 3.3, "100 K": 7.1, "200 K": 11.4, "298 K": 13.9, "600 K": 18.3, "1000 K": 21.1}, "isochoric_specific_heat_at_298_K_J_per_g_K": 0.609, "mean_on_site_force_constant_N_per_m": {"Tc": 421, "H": 225, "C": 841, "O": 429, "Cl": 94}, "rms_displacement_along_one_axis_at_298_K_Å": null, "rms_displacement_along_one_axis_at_0_K_Å": null, "rms_displacement_by_axis_at_298_K_Å": null}, "ground_state": {"method": "r²SCAN+rVV10", "program": "dft", "energy_above_hull_meV_per_atom": 75, "magnetic_order": "antiferromagnetic"}, "notes_on_the_results": {"notes": ["No mode is imaginary at the wavevectors that were calculated. Between them the interpolation dips to 4i cm⁻¹ in a few modes, which is probably its own error.", "The zone's boundary is listed only where a wave doubles the cell. The softest mode there has 47% of its kinetic energy on Tc, 34% on Cl and 13% on O, and moves the atoms mostly along b.", "The displacements are unsettled and may be far off, and the sums at 50 to 200 K are less sure than the rest, since they rest on the longest waves, which the interpolation makes too soft.", "The forces are those of its calculated antiferromagnetic order at 0 K.", "The dispersion's lines are in the reciprocal axes of the conventional cell, and run from Γ up to the wave that doubles the primitive cell. A point with * is interpolated, which is least sure for the lowest branches, and can make a real mode imaginary. At ζ = 0 the longitudinal modes have their shift for that direction. Here the interpolation may well make the lowest modes too soft."]}, "run_times": {"this_property": ["r²SCAN+rVV10 single point, 271 runs (spin-polarised): from 19 s (40 atoms, 48 k-points) to 2.8 min (80 atoms, 24 k-points) on 16 vCPUs (AMD EPYC), summing to 3.1 h.", "PBEsol+U single point, 2 runs (40 atoms, 24 k-points, spin-polarised): 10 to 11 s each on 16 vCPUs (AMD EPYC).", "PBEsol+U search for the lowest filling of the orbitals (40 atoms, 6 k-points, spin-polarised, light settings): 28 s on 4 vCPUs (AMD EPYC).", "PBEsol+U relaxation, 3 runs (40 atoms, spin-polarised): from 17 s (18 k-points, 2 steps) to 60 s (24 k-points, 17 steps) on 16 vCPUs (AMD EPYC), summing to 2.1 min.", "PBEsol+U single point with band energies, 2 runs (40 atoms, 60 k-points, spin-polarised): 37 s (bands at 29 k-points) and 53 s (bands at 80 k-points) on 16 vCPUs (AMD EPYC).", "PBEsol+U DFPT permittivity and Born charges with their ground state (40 atoms, 24 k-points, further k-points of its own for the field's response, spin-polarised): 1.9 min on 16 vCPUs (AMD EPYC).", "phonopy, phonon spectrum and thermal properties from given force constants (20 atoms): 11 s on 4 vCPUs (AMD EPYC).", "phonopy, phonon density of states from given force constants (20 atoms): 5 s on 4 vCPUs (AMD EPYC).", "phonopy, phonon dispersion from given force constants (20 atoms): 2 s on 4 vCPUs (AMD EPYC).", "Together these used 52 vCPU-hours."]}}